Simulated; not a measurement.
{"formula": "Ca2LaNbO6", "space_group": "Pc", "property": "point defect", "of": {"defect": "Cr on Nb's site"}, "method": {"name": "HSE06 supercell at one k-point, with the atoms held where r²SCAN left them after a search in PBEsol, and corrected for its size", "program": "VASP 6.6.1, with our DFT code for the band gap and the permittivities, and pydefect 0.10.1 for the correction", "known_error": "Twelve levels of V to Ni in five semiconductors, none an oxide or halide, lay 0.2 eV too near the valence band on average and up to 0.75."}, "notes": ["Charges from +1 to −3 were calculated, in a supercell of 80 atoms whose images lie 11.3 Å apart. There, at one mean-value k-point, away from Γ, VASP relaxed 22 defect structures with PBEsol, and then, with r²SCAN, the best at each charge that the defect held. A relaxation stops, often at its first step in the second functional, once it is predicted to gain under 4 meV more in the first or 8 meV in the second, and that gain is counted. One that runs out of steps may have up to 50 meV left. The size correction (after Kumagai and Oba) uses a static permittivity of 25 to 46 by axis.", "VASP then ran HSE06 on five of the defect's structures and on the perfect cell, with the atoms held. Those are the states that were stable in r²SCAN or might become so, with any other spin that lay lowest in PBEsol but that neither of the two could hold, and the hybrid hasn't tested any other charge. The valence-band top is the perfect cell's highest level, moved by r²SCAN's step from its k-point to the true top, and the gap of 5.1 eV is HSE06's by our DFT code.", "Where Cr has a partly filled d or f shell, its levels are less sure, since its structures and spins come from semilocal functionals, and a hybrid too can misplace such a shell.", "Only the nearest neighbours are listed, so longer bonds may be left out.", "In such a compound of Nb, HSE06's gap may be too wide as well as too narrow, and the levels' depths err with it.", "The remaining notes are on the crystal's structure and ground state.", "In a wide-gap oxide of Ti, V, Nb, Ta, Mo or W, the gap in r²SCAN is typically 0 to 15% below the measured edge of absorption, by our tests."], "structure": {"cell": {"a": 5.658, "b": 5.903, "c": 9.924, "beta": 124.66}, "sites": [["Ca", "2a", 0, 0.1942, 0], ["Ca", "2a", 0.2284, 0.2478, 0.7461], ["La", "2a", 0.461, 0.3036, 0.4913], ["Nb", "2a", 0.7265, 0.2474, 0.2437], ["O", "2a", 0.0674, 0.0676, 0.2998], ["O", "2a", 0.3893, 0.4273, 0.1934], ["O", "2a", 0.4823, 0.0314, 0.6762], ["O", "2a", 0.617, 0.2978, 0.0165], ["O", "2a", 0.8454, 0.1949, 0.4751], ["O", "2a", 0.9694, 0.4706, 0.8139]], "relaxed_in": "r²SCAN", "starting_structure": "a guess, made by putting other elements into another crystal's structure, and relaxing or resizing it with learned potentials"}, "values": {"host_band_gap_eV": 5.1, "stable_charges": [1, 0, -1, -2], "transition_levels": [{"charges": "+1/0", "above_valence_band_eV": 0.8, "below_conduction_band_eV": 4.3}, {"charges": "0/-1", "above_valence_band_eV": 1.48, "below_conduction_band_eV": 3.62}, {"charges": "-1/-2", "above_valence_band_eV": 2.54, "below_conduction_band_eV": 2.56}]}, "ground_state": {"method": "r²SCAN", "program": "our DFT code", "energy_above_hull_meV_per_atom": 0, "magnetic_order": "none"}, "notes_on_the_results": {"notes": ["As the Fermi level rises through the gap, the defect's charge goes from +1 to 0, then −1, then −2. (+1/0) lies 0.80 eV above the valence-band top and 4.30 eV below the conduction-band bottom. (0/−1) lies 1.48 eV above the valence-band top and 3.62 eV below the conduction-band bottom. (−1/−2) lies 2.54 eV above the valence-band top and 2.56 eV below the conduction-band bottom.", "Counting from the valence-band top, the study from r²SCAN's energies, in the same gap, has (+1/0) at 1.47 eV; (0/−1) at 2.02 eV; (−1/−2) at 2.86 eV.", "At a charge of +1, it has 6 O at 1.82 to 1.89 Å, where Nb had 6 O at 1.98 to 2.02 Å. At a charge of 0, with one unpaired electron and 88% of the atoms' spin on one Cr, it has 6 O at 1.83 to 1.98 Å, where Nb had 6 O at 1.98 to 2.02 Å. At a charge of −1, with two unpaired electrons and 96% of the atoms' spin on one Cr, it has 6 O at 1.89 to 2.05 Å, where Nb had 6 O at 1.98 to 2.02 Å. At a charge of −2, with three unpaired electrons and 98% of the atoms' spin on one Cr, it has 6 O at 1.99 to 2.07 Å, where Nb had 6 O at 1.98 to 2.02 Å.", "In HSE06 some of the charge is in a band at a charge of −3, so that state is left out.", "These further numbers aren't settled. A state at a charge of −3 isn't counted, since some of the charge is in a band. If it is counted, then by HSE06's own states, at +1, 0, −1, −2 and −3, (−2/−3) lies 0.17 eV below the conduction-band bottom. The energy of so spread an electron depends on the cell. At its one k-point, the perfect crystal's lowest empty level lies 0.00 eV above the conduction-band bottom, and the electron gains up to 0.12 eV by exchange with itself."]}, "run_times": {"this_property": ["Our DFT code, r²SCAN single point (20 atoms, 36 k-points): 14 s on 4 vCPUs (AMD EPYC).", "Our DFT code, HSE06 single point with band energies (20 atoms, 24 k-points, bands at 3 k-points): 99 s on 16 vCPUs (AMD EPYC).", "Our DFT code, r²SCAN single point with band energies (20 atoms, 80 k-points, bands at 4 k-points): 27 s on 4 vCPUs (AMD EPYC).", "Our DFT code, r²SCAN DFPT Γ-point phonons, permittivity and Born charges with their ground state (20 atoms, 36 k-points, further k-points of its own for the field's response): 48 s on 16 vCPUs (AMD EPYC).", "pydefect, finite-size charge corrections, 29 runs: 2 to 4 s each on 4 vCPUs, summing to 87 s.", "Its runs, timed or not, include those on the perfect crystal, and the semilocal search for the defect's structures."]}}